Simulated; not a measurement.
{"formula": "BaLaNiS3", "space_group": "Cmcm", "property": "magnetic ground state among collinear orders", "method": {"name": "r²SCAN+rVV10", "program": "dft", "known_error": "On insulators without a U in our tests, it told rightly whether a magnet has a net moment or is an antiferromagnet in 124 of 135, missed measured ordered moments by 0.4 μB on average, and gave an order to 9 of 22 that really have none. Its competing phases and elements may have used any of our builds. Put on one zero, their energies agreed within 0.13 meV per atom in nine of ten, but about one magnetic run in fifty ended in another state."}, "notes": ["The moments are spins alone, and a site's is that within a sphere whose radius is about 0.4 of its atom's shortest bond.", "r²SCAN's large moments can open a gap in a chalcogenide or pnictide of Fe, Co or Ni that is really a metal, as FeSe is, though a real gap may also be over twice as wide."], "caution": "Some of these results are doubtful; see the notes after them.", "values": {"magnetic_order": "antiferromagnetic", "kind_of_order_is_decided_in_this_method": true, "net_moment_μB_per_formula_unit": 0.0, "site_moments_μB": {"Ni": [0.85, -0.85]}, "list_of_orders_from_another_structure_or_filling": [{"order": "the ground state's order (spins opposed in all of the Ni–Ni pairs at 4.13 Å, half at 5.45 Å and half at 6.94 Å)", "energy_meV_per_magnetic_atom": -16.6}, {"order": "spins opposed in all of the Ni–Ni pairs at 4.13 Å, none at 5.45 Å and half at 6.94 Å", "energy_meV_per_magnetic_atom": -15.9}, {"order": "spins opposed in all of the Ni–Ni pairs at 4.13 Å, all at 5.45 Å and half at 6.94 Å", "energy_meV_per_magnetic_atom": -12.4}, {"order": "spins opposed in none of the Ni–Ni pairs at 4.13 Å, half at 5.45 Å and none at 6.94 Å", "energy_meV_per_magnetic_atom": -1.2}, {"order": "parallel spins", "energy_meV_per_magnetic_atom": 0}]}, "structure": {"cell": {"a": 4.161, "b": 12.903, "c": 10.945}, "sites": [["Ba", "4c", 0, 0.2592, 0.25], ["La", "4a", 0, 0, 0], ["Ni", "4c", 0, 0.5358, 0.25], ["S", "4c", 0, 0.9452, 0.25], ["S", "8f", 0, 0.3611, 0.5766]], "relaxed_in": "r²SCAN+rVV10", "starting_structure": "a calculated one from the Alexandria database"}, "ground_state": {"method": "r²SCAN+rVV10", "program": "dft", "energy_above_hull_meV_per_atom": 60}, "notes_on_the_results": {"notes": ["By their coarse meshes of k-points, the list's energies can be several meV off.", "The runs in the list of orders had another structure, spin state or filling of the orbitals than the ground state, so their energies don't measure the coupling of its spins.", "Spins are opposed in all of the Ni–Ni pairs at 4.16 Å and in half at 5.55 Å. The spins form (111) layers 1.6 to 2.1 Å apart, two up and two down.", "This is the lowest state found from ten collinear starts. The list's distances and energies, per Ni, are from rougher runs with fewer k-points, on the structure to which parallel spins first relaxed. With the two compared states relaxed and with the full k-points, this state lies 1.8 meV per Ni below parallel spins. The list leaves out further states, from +3.4 up. In the list, the states at −12.4, −1.2 and 0 are metals.", "Parallel spins gain 49 meV per Ni in another structure, to which an opposed order led, and the comparison allows for that."]}}